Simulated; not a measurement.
{"series": "Wet etching by Br₂, as an oxidant, with 3 further water molecules: M(OH)₂(H₂O)–SbH₂", "what_changes": "the element M", "about": "These values are gathered from the members' own records, and the series may have further members that aren't given here. A pair of members is compared in the methods that have both. The methods disagree on it if two put it in opposite orders, each by more than any stated margin, and it's otherwise too close to tell if one is within that margin. Signs are counted likewise. A percentage is null where the mean size is within the margin. Agreement between methods doesn't show that they're right.", "quantities": [{"quantity": "the free-energy barrier at 25 °C, in kJ/mol, as the largest rise from the separate reactants, their complex or an intermediate", "methods_and_checks": ["Each cluster is a free molecule, whose name gives the bond that breaks after a dash, or as atoms 1 and 2 of its SMILES, and one step's rate isn't a film's etch rate. The functionals' values are def2-TZVPD single points by PySCF 2.15.1, in SMD water unless another continuum is named, on B3LYP-D4's structures, which a learned potential proposed, and with B3LYP-D4's vibrations. Any CCSD(T) is Psi4 1.11's DLPNO, with MP2's correction to the basis limit and ωB97M-V's solvation. The separate reactants are the cluster alone, and the etchant with its waters, each at 1 mol/L but for water, which is pure. Every method's barrier is along the path whose top is the lowest found by ωB97M-V, though it may start from a minimum beside that path, and every method's highest free energy is on that same path, which needn't be the lowest by the other methods. These calculations missed their check against measurements. ωB97M-V's barriers are 13 kJ/mol (17%) off on average for molecules in water, and order 49 of 53 clearly different pairs rightly, but its differences are about as far off as the measured ones are large. Against films' etch rates it's 27 kJ/mol (30%) off for Si, Ge and their compounds, and 44 (54%) too low for metals' oxides. It orders only 24 of 35 clear pairs of films rightly, and wrongly makes nitride faster than silica in dilute HF, and Ge slower than Si in H₂O₂.", "A metal starts with at most four neighbours here, fewer than it has in many solids, and so may react far more easily than its film. Its levels include its uptake of water, which is taken to be fast, so they aren't like for like with a nonmetal's. It can take up only the case's own few waters, which it shares with any second metal, so it may still have too few.", "The products' complex is the lowest oxidised form that was found, which may lie further steps beyond the last saddle."], "members": [{"member": "Al(OH)₂(H₂O)–SbH₂", "note": "Oxidation in one step. Its record lists a doubt.", "PBE0-D3(BJ)": 32.3, "r²SCAN-D4": 26.4, "LC-ωPBE-D3(BJ)": 36.5, "ωB97M-V in C-PCM": 29.2}, {"member": "Ga(OH)₂(H₂O)–SbH₂", "note": "Oxidation in several steps. Its record lists a doubt.", "LC-ωPBE-D3(BJ)": 11.1, "ωB97M-V in C-PCM": 6.7}, {"member": "In(OH)₂(H₂O)–SbH₂", "note": "Oxidation in several steps.", "ωB97M-V": 28.5, "LC-ωPBE-D3(BJ)": 30.2, "ωB97M-V in C-PCM": 47.8}]}, {"quantity": "the path's highest free energy above the separate reactants at 25 °C, in kJ/mol", "methods_and_checks": ["Each cluster is a free molecule, whose name gives the bond that breaks after a dash, or as atoms 1 and 2 of its SMILES, and one step's rate isn't a film's etch rate. The functionals' values are def2-TZVPD single points by PySCF 2.15.1, in SMD water unless another continuum is named, on B3LYP-D4's structures, which a learned potential proposed, and with B3LYP-D4's vibrations. Any CCSD(T) is Psi4 1.11's DLPNO, with MP2's correction to the basis limit and ωB97M-V's solvation. The separate reactants are the cluster alone, and the etchant with its waters, each at 1 mol/L but for water, which is pure. Every method's barrier is along the path whose top is the lowest found by ωB97M-V, though it may start from a minimum beside that path, and every method's highest free energy is on that same path, which needn't be the lowest by the other methods. These calculations missed their check against measurements. ωB97M-V's barriers are 13 kJ/mol (17%) off on average for molecules in water, and order 49 of 53 clearly different pairs rightly, but its differences are about as far off as the measured ones are large. Against films' etch rates it's 27 kJ/mol (30%) off for Si, Ge and their compounds, and 44 (54%) too low for metals' oxides. It orders only 24 of 35 clear pairs of films rightly, and wrongly makes nitride faster than silica in dilute HF, and Ge slower than Si in H₂O₂.", "A metal starts with at most four neighbours here, fewer than it has in many solids, and so may react far more easily than its film. Its levels include its uptake of water, which is taken to be fast, so they aren't like for like with a nonmetal's. It can take up only the case's own few waters, which it shares with any second metal, so it may still have too few.", "The products' complex is the lowest oxidised form that was found, which may lie further steps beyond the last saddle."], "members": [{"member": "Al(OH)₂(H₂O)–SbH₂", "PBE0-D3(BJ)": 29.9, "r²SCAN-D4": 24.1, "LC-ωPBE-D3(BJ)": 36.5}, {"member": "Ga(OH)₂(H₂O)–SbH₂", "LC-ωPBE-D3(BJ)": 11.1, "ωB97M-V in C-PCM": 6.7}, {"member": "In(OH)₂(H₂O)–SbH₂", "ωB97M-V": 13.9, "LC-ωPBE-D3(BJ)": 8.7, "ωB97M-V in C-PCM": 2.7}]}, {"quantity": "the free energy of the whole reaction with the neutral reagent, between separate molecules with no explicit water at 25 °C, in kJ/mol", "methods_and_checks": ["Each cluster is a free molecule, whose name gives the bond that breaks after a dash, or as atoms 1 and 2 of its SMILES, and one step's rate isn't a film's etch rate. The functionals' values are def2-TZVPD single points by PySCF 2.15.1, in SMD water unless another continuum is named, on B3LYP-D4's structures, which a learned potential proposed, and with B3LYP-D4's vibrations. Any CCSD(T) is Psi4 1.11's DLPNO, with MP2's correction to the basis limit and ωB97M-V's solvation. The separate reactants are the cluster alone, and the etchant with its waters, each at 1 mol/L but for water, which is pure.", "Against eight measured equilibria, ωB97M-V's net reactions are 28 kJ/mol (109%) too favourable for the four in which HF replaces a borate's OH, and 6 (47%) off on average for the rest."], "members": [{"member": "Al(OH)₂(H₂O)–SbH₂", "ωB97M-V": -310.8, "PBE0-D3(BJ)": -301.0, "r²SCAN-D4": -311.6, "LC-ωPBE-D3(BJ)": -308.3, "CCSD(T)": -306.7, "ωB97M-V in C-PCM": -295.7}, {"member": "Ga(OH)₂(H₂O)–SbH₂", "ωB97M-V": -259.1, "PBE0-D3(BJ)": -253.4, "r²SCAN-D4": -260.2, "LC-ωPBE-D3(BJ)": -262.5, "CCSD(T)": -254.2, "ωB97M-V in C-PCM": -247.5}, {"member": "In(OH)₂(H₂O)–SbH₂", "ωB97M-V": -236.1, "PBE0-D3(BJ)": -229.4, "r²SCAN-D4": -235.4, "LC-ωPBE-D3(BJ)": -242.6, "CCSD(T)": -235.2, "ωB97M-V in C-PCM": -225.9}], "agreement": {"margin": 4.0, "all methods": {"on_each_member's_sign": {"agree": 3, "disagree": 0}, "on_each_pair's_order": {"agree": 3, "disagree": 0}}, "PBE0-D3(BJ) against ωB97M-V": {"on_each_member's_sign": {"agree": 3, "disagree": 0}, "on_each_pair's_order": {"agree": 3, "disagree": 0}, "mean_difference": 7.4, "mean_absolute_difference_as_percent_of_the_mean_size": 2.8, "mean_absolute_difference_in_changes_between_members_as_percent_of_their_mean_size": 5.5}, "r²SCAN-D4 against ωB97M-V": {"on_each_member's_sign": {"agree": 3, "disagree": 0}, "on_each_pair's_order": {"agree": 3, "disagree": 0}, "mean_difference": -0.4, "mean_absolute_difference_as_percent_of_the_mean_size": 0.3, "mean_absolute_difference_in_changes_between_members_as_percent_of_their_mean_size": 2.4}, "LC-ωPBE-D3(BJ) against ωB97M-V": {"on_each_member's_sign": {"agree": 3, "disagree": 0}, "on_each_pair's_order": {"agree": 3, "disagree": 0}, "mean_difference": -2.47, "mean_absolute_difference_as_percent_of_the_mean_size": 1.5, "mean_absolute_difference_in_changes_between_members_as_percent_of_their_mean_size": 12.0}, "CCSD(T) against ωB97M-V": {"on_each_member's_sign": {"agree": 3, "disagree": 0}, "on_each_pair's_order": {"agree": 3, "disagree": 0}, "mean_difference": 3.3, "mean_absolute_difference_as_percent_of_the_mean_size": 1.2, "mean_absolute_difference_in_changes_between_members_as_percent_of_their_mean_size": 5.4}, "ωB97M-V in C-PCM against ωB97M-V": {"on_each_member's_sign": {"agree": 3, "disagree": 0}, "on_each_pair's_order": {"agree": 3, "disagree": 0}, "mean_difference": 12.3, "mean_absolute_difference_as_percent_of_the_mean_size": 4.6, "mean_absolute_difference_in_changes_between_members_as_percent_of_their_mean_size": 6.6}}}]}